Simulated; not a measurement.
{"formula": "CoCrO4", "space_group": "Cmcm", "property": "effective masses", "method": {"name": "r²SCAN+U without spin–orbit coupling or phonons, as the bare bands' conductivity masses, averaged over each edge's carriers at 300 K", "program": "The DFT code and BoltzTraP2 26.3.1", "known_error": "We have no test on magnets or on bands as narrow as its electrons', whose masses depend strongly on the functional and the U, and whose real carriers often hop as small polarons."}, "notes": ["A carrier's mass is the harmonic mean over directions.", "The distance to the next band is the least at one k-point, among the states within 0.1 eV of the edge.", "The masses are averaged over magnetic domains.", "The moments are held in their order, which a real crystal may have lost at 300 K. Another order, even of nearly the same energy, can halve or double a heavy mass.", "These masses can depend strongly on the U, and with the same U two codes differed by a quarter in one of our tests. Real carriers in such a crystal may hop as small polarons, which are left out.", "The remaining notes are on the crystal's structure and ground state.", "In our tests on oxides, the gap in r²SCAN with a U missed measured ones by 0.5 eV on average, and was about as often too wide as too narrow.", "r²SCAN+U can choose the wrong magnetic order, or give one to a crystal that really has none."], "values": {"electron_mass_mₑ": 3.0, "electron_masses_by_direction_mₑ": {"along b": 1.8, "along c": 3.0, "along a": 8.7}, "electron_density_of_states_mass_mₑ": 4.9, "effective_density_of_conduction_states_at_300_K_per_cm3": 2.7e+20, "distance_to_the_next_conduction_band_of_its_spin_eV": 0.0, "hole_mass_mₑ": 2.3, "hole_masses_by_direction_mₑ": {"along b": 1.9, "along a": 1.9, "along c": 3.6}, "hole_density_of_states_mass_mₑ": 2.8, "effective_density_of_valence_states_at_300_K_per_cm3": 1.2e+20, "distance_to_the_next_valence_band_of_its_spin_eV": 0.0}, "structure": {"cell": {"a": 5.504, "b": 8.248, "c": 6.287}, "sites": [["Co", "4a", 0, 0, 0], ["Cr", "4c", 0, 0.3593, 0.25], ["O", "8f", 0, 0.2457, 0.042], ["O", "8g", 0.2527, 0.4756, 0.25]], "relaxed_in": "r²SCAN+U (U = 2.3 eV on Co and 1 eV on Cr)", "starting_structure": "a measured one from the Crystallography Open Database"}, "ground_state": {"method": "r²SCAN+U", "program": "dft", "energy_above_hull_meV_per_atom": 0, "magnetic_order": "antiferromagnetic"}, "notes_on_the_results": {"notes": ["The magnetic cell is twice as large as the crystal's primitive cell. That folds the bands, so the next band can be the same one, brought from another wavevector."]}, "run_times": {"this_property": ["r²SCAN+U single point with band energies, 7 runs (24 atoms, 144 k-points, spin-polarised): from 27 s (bands at 1 k-point) to 4.2 min (bands at 320 k-points) on 16 vCPUs, summing to 12 min.", "BoltzTraP2, band interpolation and Boltzmann transport (24 atoms, 20 bands, 591 irreducible k-points): 39 s on 4 vCPUs (AMD EPYC).", "Together these used 3.2 vCPU-hours."]}}